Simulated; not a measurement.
{"formula": "Ca3SiO", "space_group": "Imma", "property": "barrier to an ion's migration", "of": {"ion": "Ca", "charge": 2, "mechanism": "interstitial", "path": "the easiest"}, "method": {"name": "r²SCAN in a supercell, on paths from nudged elastic bands in the learned potential PET-MAD", "program": "The DFT code, with UPET 0.3.1 and ASE 3.30 for the paths", "known_error": "For insulators' own interstitials we have compared only four barriers with measurements, and plain r²SCAN was 0.2 to 0.4 eV too low for F in three fluorites, and 0.06 for Ag in AgBr."}, "notes": ["The barrier is the least energy, above the lowest form of one isolated interstitial, at which the hops that were found join into an endless path. The energy to make the interstitial, its binding to other defects, and zero-point motion are left out.", "The supercell has 80 atoms and repeats every 13.3 Å, with the crystal's lattice held. The interstitial is made by adding Ca²⁺, against a uniform background charge, so no polaron goes with it.", "The potential's own values, the hops' lengths and the size corrections come from structures that the learned potential PET-MAD relaxed and DFT didn't. The potential was trained on r²SCAN, and has no notion of charge.", "Each energy has its own size correction, for the strain between the defect and its periodic copies, which the potential finds in a cell of 320 atoms.", "An element's sites are numbered in the order in which the structure lists them.", "Fixed settings of the search for hops, unless a run says otherwise: BFGS relaxes the defect's forms to 0.015 eV/Å or for 150 steps, whichever comes first. A band starts with 5 to 9 images between its ends, and has springs of 1 eV/Å² and the improved tangent. FIRE moves it to 0.3 eV/Å or for 25 steps, and then, with its top image climbing and looser limits for the others, to 0.04 eV/Å or for 80 steps. A band that passes a resting place is split there. A top image that hasn't settled is then moved on its own, by BFGS. A hop is given up if its ends relax to other places, if over 0.12 eV/Å is left on its top image, or if an atom jumps over 2.2 Å between images. In a larger cell BFGS relaxes each form and saddle to 0.01 eV/Å or for 110 steps, with a saddle kept from moving along its band. Any band still running 120 minutes into the search is stopped, and so is any relaxation at 180 minutes.", "Fixed settings of DFT's correction of a hop: it takes up to 10 quasi-Newton steps, which start from the potential's force constants and move no atom over 0.2 Å. They end once the next is predicted to change the energy by under 0.02 eV, or 0.06 after the last that is allowed, and that change is added. A saddle whose first forces reach 0.15 eV/Å (rms) is also tested by a step off it, if any step is left.", "The remaining notes are on the crystal's structure and ground state.", "A measured crystal that otherwise matches it is reported with a distortion to a lower symmetry, which the calculated one lacks."], "caution": "Some of these results are doubtful; see the notes after them.", "values": {"barrier_eV": 0.26, "path_crosses_the_crystal": "along c", "hops_calculated_in_DFT": [{"between": "form B and form B", "atoms_move_by_Å": [1.62, 1.29, 1.1], "saddle_above_the_lowest_form_eV": 0.26}, {"between": "form A and form C", "atoms_move_by_Å": [1.52, 1.45, 1.12], "saddle_above_the_lowest_form_eV": 0.3}, {"between": "form A and form C", "atoms_move_by_Å": [1.52, 1.45, 1.12], "saddle_above_the_lowest_form_eV": 0.3}], "energy_above_the_lowest_form_eV": {"form B": 0.0, "form A": 0.02, "form C": 0.04}, "neighbours_of_the_ion_that_moves_farthest": {"at_the_limiting_saddle": "1 O at 2.32 Å and 2 Si at 2.73 Å", "nearest_other_atom_there": "Ca at 2.71 Å", "nearest_O_there_had_they_not_moved": "2.54 Å"}, "size_correction_in_the_barrier_eV": 0.0, "by_the_learned_potential_alone": {"barrier_eV": 0.22, "energies_along_the_limiting_hop_without_size_correction_eV": [0.05, 0.11, 0.21, 0.25, 0.22, 0.11, 0.05], "limiting_hop_bows_by_Å": 0.0}}, "structure": {"cell": {"a": 6.636, "b": 9.387, "c": 6.659}, "sites": [["Ca", "4e", 0, 0.25, 0.0361], ["Ca", "8g", 0.25, 0.5184, 0.25], ["Si", "4e", 0, 0.25, 0.501], ["O", "4a", 0, 0, 0]], "relaxed_in": "r²SCAN", "starting_structure": "a calculated one from the Materials Project"}, "ground_state": {"method": "r²SCAN", "program": "dft", "energy_above_hull_meV_per_atom": 0, "magnetic_order": "none"}, "notes_on_the_results": {"notes": ["In PET-MAD the perfect supercell is slightly unstable: relaxed from small random shifts, its atoms end up to 0.18 Å from their sites, and its energy falls by 1.1 meV per atom, or 0.09 eV in all. The hops are those of the distorted supercell, with one of each kind standing for the rest.", "As the potential relaxes it, without DFT, the interstitial can rest in several forms. Form A is a pair of Ca atoms 2.57 Å apart, in place of one on a site of Ca1. Form B, which is 0.02 eV higher, is a pair of Ca atoms 2.39 Å apart, in place of one on a site of Ca2. Form C, which is 0.05 eV higher, is a pair of Ca atoms 2.57 Å apart, in place of one on a site of Ca2.", "For the lowest interstitial and 1 of the other forms, DFT's energy is that of a structure which the potential relaxed and DFT didn't, since DFT's forces on it were already small.", "On the potential's interstitial and saddle, r²SCAN found forces of 0.04 eV/Å (rms). Relaxing the saddle in r²SCAN moved atoms by up to 0.07 Å. That took 1 step for the saddle.", "By the potential alone, on structures that it relaxed and with its size corrections, joining hops into one network in the (1 0 −1) plane takes 0.03 eV more than its own easiest path.", "Joining hops into one network in all three directions takes 0.30 eV, by a calculation that rests partly on structures which only the potential relaxed.", "In the supercell the potential has 0.25 eV for the saddle that limits its own easiest path, and on the same structures, with no atom moved, a second potential, PET-OMat, has 0.26 eV.", "The search follows a limited number of forms and hops, and can miss a lower path. Of 17 candidate hops, 9 were followed to a saddle, and 3 of those proved to be several hops in a row.", "The remaining notes are on the crystal's structure and ground state.", "In r²SCAN, a gap as narrow as this crystal's is often half the real one, or less."]}, "run_times": {"this_property": ["The learned potential PET-MAD, relaxations and nudged elastic bands for an interstitial's hops (81 atoms, at least 9 paths, minima and saddles relaxed again with 321 atoms): 9.8 min on 16 vCPUs (Intel Xeon).", "The learned potential PET-MAD, finite-difference Hessian to precondition DFT's steps, 6 runs (81 atoms): 59 to 83 s each on 4 vCPUs (AMD EPYC), summing to 7.5 min.", "r²SCAN single point, 10 runs (81 atoms, 4 k-points, charged cell): 17 to 23 s each on 16 vCPUs (AMD EPYC), summing to 3.1 min.", "Together these used 4.0 vCPU-hours."]}}